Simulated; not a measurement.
{"formula": "NaBa3TaO6", "space_group": "R-3c", "property": "point defect", "of": {"defect": "N on O's site"}, "method": {"name": "r²SCAN supercell at one k-point, searched from several starting structures in PBEsol, relaxed in VASP, given its energies by single points in our DFT code, corrected for its size, and set against HSE06's band edges", "program": "VASP 6.6.1 for the supercells' structures, with our DFT code for their energies, our DFT code for the band edges and the permittivity, and pydefect 0.10.1 for the correction", "known_error": "Twenty-four acceptors' levels were 0.26 eV from measured ones on average, and mostly too deep; formation energies were 0.5 eV off for Schottky and Frenkel pairs, nearly all in halides, and a like calculation of neutral oxygen vacancies was 0.8 eV off. All those tests but the oxygen vacancies' had VASP's energies for the supercells, and not our DFT code's. The cells weren't relaxed again in our DFT code, which would usually change the energies only slightly. A capture's relaxation and emission peak are more sensitive to that."}, "notes": ["Charges from +3 to −1 were calculated, in a supercell of 66 atoms whose images lie 10.3 Å apart. There, at one mean-value k-point, away from Γ, VASP relaxed 18 defect structures with PBEsol, and then, with r²SCAN, the best at each charge that the defect held. A relaxation stops, often at its first step in the second functional, once it is predicted to gain under 4 meV more in the first or 8 meV in the second, and that gain is counted. One that runs out of steps may have up to 50 meV left. The size correction (after Kumagai and Oba) uses a static permittivity of 15 to 22 by axis.", "The remaining notes are on the crystal's structure and ground state.", "In a wide-gap oxide of Ti, V, Nb, Ta, Mo or W, the gap in r²SCAN is typically 0 to 15% below the measured edge of absorption, by our tests."], "caution": "Some of these results are doubtful; see the notes after them.", "structure": {"cell": {"a": 10.296, "c": 11.936}, "sites": [["Na", "6a", 0, 0, 0.25], ["Ba", "18e", 0.3513, 0, 0.25], ["Ta", "6b", 0, 0, 0], ["O", "36f", 0.0202, 0.1683, 0.4021]], "relaxed_in": "r²SCAN", "starting_structure": "a calculated one from the Materials Project"}, "values": {"host_band_gap_eV": 4.92, "stable_charges": null, "transition_levels": [{"charges": "+3/+2", "above_valence_band_eV": null, "below_conduction_band_eV": null}, {"charges": "+2/0", "above_valence_band_eV": null, "below_conduction_band_eV": null}, {"charges": "0/-1", "above_valence_band_eV": 2.15, "below_conduction_band_eV": 2.77}], "formation_energy_with_fermi_level_at_valence_band_top_eV": {"+3": null, "+2": null, "+1": null, "0": 1.91, "-1": 4.06}, "formation_energy_with_fermi_level_in_mid_gap_eV": 1.6, "growth_for_these_energies": {"favours_the_defect": "most", "chemical_potentials_from_elements_at_0_K_eV": {"N": -1.03, "O": -4.5}, "in_equilibrium_with": ["N₂ gas at 1000 K and 1 bar", "elemental Na", "solid BaO from the Materials Project", "solid Ba₂TaN₃ from the Materials Project"]}, "unpaired_electrons": {"+3": null, "+2": null, "0": 1, "-1": 0}, "capture_of_a_carrier": {"charge_before": 0, "captures": "electron", "zero_phonon_line_eV": 2.77, "relaxation_energy_eV": 1.18, "mean_phonon_energy_meV": 44, "huang_rhys_factor": 26.7, "classical_barrier_to_nonradiative_capture_eV": 0.54, "emission_peak_if_radiative_eV": 1.59, "emission_width_at_300_K_eV": 0.65}}, "ground_state": {"method": "r²SCAN", "program": "our DFT code", "energy_above_hull_meV_per_atom": 0, "magnetic_order": "none"}, "notes_on_the_results": {"notes": ["Aligned by the mean electrostatic potential, HSE06's valence-band top lies 0.72 eV below r²SCAN's, and its conduction-band bottom 0.35 eV above r²SCAN's, whose gap is 3.85 eV with the supercell's settings. These values leave out spin–orbit coupling, which hardly changes the ground state's gap. Unless it is said below, a deep level stays put while those edges move, so its depth changes by that edge's shift.", "The formation energies and levels are from single points in our DFT code with r²SCAN, at the same k-point, on the structures that VASP relaxed: the perfect cell's and the defect's at charges of +3, +2, +1, 0 and −1. The elements' energies are our DFT code's too, as the chemical potentials are. The structures, the spins, the orbitals that decide which states count and the relaxation that follows a capture are VASP's. So are r²SCAN's own gap and band edges above, and the energy by which the perfect crystal traps a carrier, which therefore compares only roughly with the energies here.", "A charge between +2 and 0 may be stable too.", "At a charge of −1, it has 1 Ta at 1.91 Å, 1 Na at 2.48 Å and 3 Ba at 2.70 to 2.79 Å, where O had 1 Ta at 2.01 Å, 1 Na at 2.45 Å and 3 Ba at 2.70 to 2.80 Å. At a charge of 0, with one unpaired electron and 71% of the atoms' spin on one N, it has 1 Ta at 2.09 Å, 1 Na at 2.47 Å and 4 Ba at 2.74 to 2.99 Å, where O had 1 Ta at 2.01 Å, 1 Na at 2.45 Å and 4 Ba at 2.70 to 3.00 Å. At a charge of +2, with one unpaired electron and 64% of the atoms' spin on one N, it has 1 O at 1.40 Å, 1 Ta at 2.13 Å and 1 Na at 2.26 Å, where O had 1 Ta at 2.01 Å, 1 Na at 2.45 Å and 3 Ba at 2.70 to 2.80 Å (of which 3 Ba are now 3.04 to 3.77 Å away), and lies 1.0 Å off the site. At a charge of +3, it has 2 O at 1.48 Å, 1 Ta at 2.07 Å, 1 Na at 2.19 Å and 1 Ba at 2.73 Å, where O had 1 Ta at 2.01 Å, 1 Na at 2.45 Å and 3 Ba at 2.70 to 2.80 Å (of which 2 Ba are now 3.20 to 3.78 Å away), and lies 1.1 Å off the site, and one O atom has moved 1.6 Å towards the defect's site.", "At a charge of 0 the defect can capture an electron from the conduction-band bottom, which frees 2.77 eV. The atoms then move, by 3.3 amu^½ Å in mass-weighted distance, and give 1.18 eV to phonons, so the emission peaks at 1.59 eV. Of that relaxation, 0.35 eV is the correction for the cell's size, mostly for the ions' polarisation beyond it. The motion and its forces are only those within the cell. By the forces that set off that motion, the phonons' mean energy is 44 meV, and so the Huang–Rhys factor is 27. That makes the band 0.54 eV wide at half its height in the cold, and 0.65 eV at 300 K. The two states' parabolas cross 0.54 eV up, which is the classical barrier to capture without light. Any error in HSE06's gap passes into these energies. Stiff modes rule the phonons' mean energy, so the Huang–Rhys factor is a lower bound. In our tests in GaN, this method's emission peaks were 0.15 to 0.9 eV too low.", "N₂ and O₂ are taken as no richer than at 1000 K and 1 bar, and all else is at 0 K. With the Fermi level near enough to the valence-band top, or less than 0.86 eV below the conduction-band bottom, its energy is below zero, so it would form until it had pushed the Fermi level back.", "By this method, the last hole at a charge of +3 is bound hardly more deeply, if at all, than one that traps itself in the perfect crystal, which gains 0.68 eV with its self-interaction avoided. So it may belong or pass to the host, and that charge may not be stable. Only the nearest neighbours are listed, so longer bonds may be left out. In such a compound of Ta, HSE06's gap may be too wide as well as too narrow, and the levels' depths err with it. The edges' error also passes into the formation energies of charged states, and of those with a shallow or localised carrier.", "With two or more holes, this defect may have a lower structure than the search found, since the atoms around it can then bond or move in more ways than were tried. So the values that this is likeliest to change aren't given, and the others are for the structures that were found."]}, "run_times": {"this_property": ["Our DFT code, r²SCAN single point (22 atoms, 32 k-points): 14 s on 4 vCPUs (Intel Xeon).", "Our DFT code, HSE06 single point with band energies (22 atoms, 3×3×3 k-mesh, bands at 1 k-point): 92 s on 16 vCPUs (Intel Xeon).", "Our DFT code, r²SCAN single point with band energies (22 atoms, 54 k-points, bands at 4 k-points): 16 s on 4 vCPUs (Intel Xeon).", "Our DFT code, r²SCAN DFPT Γ-point phonons, permittivity and Born charges with their ground state (22 atoms, 32 k-points, further k-points of its own for the field's response): 48 s on 16 vCPUs (AMD EPYC).", "pydefect, finite-size charge corrections, 23 runs: 1 to 3 s each on 4 vCPUs, summing to 57 s.", "Our DFT code, r²SCAN single point, 6 runs (66 atoms, 1 k-point): from 11 s to 2.1 min (spin-polarised) on 4 vCPUs, summing to 7.8 min.", "Its runs, timed or not, include those on the perfect crystal, and any on an element, but not those behind its hull of competing phases."]}}